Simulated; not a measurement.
{"formula": "Pb3Se2Br2", "space_group": "C2/m", "property": "electric field gradients and quadrupole couplings", "method": {"name": "r²SCAN+rVV10", "program": "dft", "known_error": "In our tests on 74 crystals, 83 quadrupole couplings of various elements lay typically 10% from the measured ones, and within 25% four times in five, though small ones can be far off."}, "notes": ["The gradients are for atoms at rest. Vzz is the tensor's principal value of largest size. A coupling is the size of eQVzz/h, for the isotope's tabulated quadrupole moment Q (Stone, IAEA, INDC(NDS)-0833, 2021). A site's number counts its element's sites in the structure's order.", "Spin–orbit coupling is left out, which can move the gradients at and beside Pb. In our tests it moved some heavy elements' by next to nothing, and Bi's in Bi₂Se₃ by over half.", "We haven't compared a gradient at Pb1 and Pb2 with measurement, so the known error doesn't cover it.", "The remaining notes are on the crystal's structure and ground state.", "Without spin–orbit coupling, the gap in r²SCAN+rVV10 of a compound of Pb, Bi or Po can be far wider than the real one, as it is in PbTe and Bi₂Te₃.", "With spin–orbit coupling a gap in r²SCAN+rVV10 is usually too narrow, so it needn't be nearer the real one than the gap without."], "structure": {"cell": {"a": 14.288, "b": 4.33, "c": 7.548, "beta": 98.07}, "sites": [["Pb", "2a", 0, 0, 0], ["Pb", "4i", 0.2492, 0, 0.7625], ["Se", "4i", 0.3685, 0, 0.1073], ["Br", "4i", 0.1146, 0, 0.3702]], "relaxed_in": "r²SCAN+rVV10", "starting_structure": "a calculated one from the Alexandria database"}, "values": {"sites": {"Pb1": {"Vzz_1e21_V_per_m2": 17.2, "asymmetry": 0.02}, "Pb2": {"Vzz_1e21_V_per_m2": -12.6, "asymmetry": 0.21}, "Se": {"Vzz_1e21_V_per_m2": -5.89, "asymmetry": 0.33}, "Br": {"Vzz_1e21_V_per_m2": 7.8, "asymmetry": 0.38, "Vzz_axis": "towards a neighbouring Pb", "isotope": "79Br", "quadrupole_coupling_size_MHz": 58.2, "highest_NQR_line_MHz": 29.8}}}, "ground_state": {"method": "r²SCAN+rVV10", "program": "dft", "energy_above_hull_meV_per_atom": 42, "magnetic_order": "none"}, "notes_on_the_results": {"notes": ["By Löwdin's projections, Br's p orbital along the axis of Vzz holds 1.74 electrons, and the two across it 1.83 each on average. These counts move charge from anions to cations, so they compare only between sites with like neighbours, and to about 0.03 electron. In our tests an imbalance of under 0.2 electron followed the gradient poorly."]}, "run_times": {"this_property": ["r²SCAN+rVV10 single point with electric field gradients (7 atoms, 200 k-points): 44 s on 4 vCPUs (Intel Xeon).", "r²SCAN+rVV10 single point (7 atoms, 200 k-points): 37 s on 4 vCPUs (Intel Xeon).", "Together these used 5.4 vCPU-minutes."]}}